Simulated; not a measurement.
{"step": "Ru(C2H5)(CO)* → Ru(CO)* + C2H5*", "face": "Ru(10-11)", "about": "Part of a network of reactions for the thermal atomic layer deposition of Ru on itself. The slab was cut from the crystal at rev-vdW-DF2's lattice (a = 2.711, c = 4.276 Å), and is 6.5 Å thick, with its lowest 50% of atoms held. In rev-vdW-DF2 its surface energy is 10% above that of the lowest face that was tried, (0001). In rev-vdW-DF2's tests of this slab with Cl, CO and an adatom, a finer k-mesh than the energies' moved an energy of adsorption by up to 0.02 eV (1.0%), a wider cell (where the site was the same) by 0.008 eV (0.4%), and more held layers by 0.09 eV (4.8%), where the percentages are of those energies' mean size.", "method": "Plane-wave PAW DFT in our DFT code. rev-vdW-DF2 made the structures and vibrations, from starts that learned potentials proposed, and r²SCAN+rVV10, optB88-vdW and RPBE are single points on those structures. optB88-vdW is close kin to rev-vdW-DF2, so their agreement shows little, and RPBE has no dispersion, so it binds large fragments too weakly. A star marks what is adsorbed. Each fragment is alone in its cell on a clean face, where a film that grows is crowded and rough. Energies are electronic, with no zero-point energy unless they say so. The slab is Ru56, with its lowest 28 atoms held, in a cell of 0.93 nm² by 22.5 Å, with a dipole correction. Its k-mesh is 2×2 shifted for structures and 3×3 for energies, which are extrapolated from a Gaussian smearing of 0.2 eV. Each energy had a search for lower electronic states. rev-vdW-DF2's also tested for a magnet, and the other methods have spin only where it found one. Wavenumbers are with the slab held still, so by the reduced mass the stretch of a bond to one of its atoms is too low, by up to about half where that atom is much the lighter. Reactants and products are each at their lowest found, and apart, from runs that aren't among those timed here. Atoms count as bonded within 1.22 times the sum of their covalent radii plus 0.1 Å, and hollows of different stacking aren't told apart.", "search": "The learned potential PET-MAD began 18 scans and 40 guesses with the bonds half made, and refined the lowest, which it also tried at 24 other places. Another learned potential climbed from 32 copies of the lowest tops. DFT tried 4 of the lowest paths, and a lower one may exist. Moves between sites and conformers are taken to be faster than the step. One calculator jumped between all these structures, which is the likely cause of any warning on its trajectory's energy.", "known_errors": ["Against 15 barriers of small molecules on Ru, Rh, Ir and NiAl, derived from measurements (three are those of functionals that match molecular beams, one of them RPBE), the mean absolute error was 0.41 eV (46% of the mean size) in rev-vdW-DF2, 0.50 (55%) in r²SCAN+rVV10, 0.35 (39%) in optB88-vdW and 0.16 (18%) in RPBE. On average rev-vdW-DF2 put the 7 from the gas 0.56 eV (77%) too low, the 5 splittings on the surface 0.29 eV (31%) too low and the 3 recombinations 0.28 eV (22%) too high. In rev-vdW-DF2, 29 differences between them of over 0.2 eV (0.87 on average) were 58% off, and 86% had the right sign. So rev-vdW-DF2 missed our pass mark (0.2 eV and 25%, with differences under 50% off and 85% right in sign). RPBE met it. Trends between faces are barely tested. No measured case had a halogen, a precursor or a large ligand, or was on Mo or a silicide.", "In all 26 whole reactions that were checked against tabulated enthalpies (of metal halides, carbonyls and RuO₄), all four methods put the way from the gaseous precursor to the film too far uphill, by a mean 1.6 to 1.9 eV a molecule (47% to 57% of the mean size). Their spread doesn't show this error, and how it's shared among the steps is unknown.", "A random 162 steps were searched again on PET-MAD alone, about three times as hard and from another seed. In rev-vdW-DF2 its top was over 0.1 eV lower (about 14% of a typical barrier) in 24, and that much higher in 11. Only 10 of the lower ones were converged saddles that lead to the products, and those were at most 0.5 eV lower.", "As a test of the program alone, VASP made r²SCAN+rVV10 single points on the same structures for 1099 steps of smaller fragments without spin. Its barriers differed from our DFT code's by a mean 0.004 eV (0.6% of their mean size), and by at most 0.03."], "outcome": "The top is a saddle that was converged on DFT's forces, with a negative curvature along its mode. DFT relaxations from its two sides gave the structures before and after it. Those could stop at 0.05 eV/Å, so either may be a shelf and no true minimum.", "top_above_the_reactants_eV": {"rev-vdW-DF2": 0.22, "r²SCAN+rVV10": 0.21, "optB88-vdW": 0.19, "RPBE": 0.41, "range": "0.22 eV, 85% of their mean size (0.03 eV without RPBE)"}, "reaction_energy_eV": {"rev-vdW-DF2": -0.14, "r²SCAN+rVV10": -0.17, "optB88-vdW": -0.1, "RPBE": 0.04, "range": "0.21 eV, 187% of their mean size (0.07 eV without RPBE)", "signs": "differ, but only by RPBE's"}, "rates": {"about": "By transition-state theory, at kT/h over the highest in free energy of the top and the two sides, with no tunnelling, diffusion or count of equivalent paths. Where two fragments meet, a constant is per site, and is to be multiplied by both coverages. The adsorbate's atoms vibrate harmonically on a rigid slab, with imaginary modes and those under 50 cm⁻¹ raised to that, which understates the entropy of what is loosely bound.", "°C": [200, 300, 400], "forward": {"rev-vdW-DF2_zero_point_change_to_the_top_eV": -0.04, "rev-vdW-DF2_prefactor_over_the_top_at_300_°C_per_s": "2.8e+12", "log10_rate_constant_per_s": {"rev-vdW-DF2": [10.6, 10.9, 11.2], "r²SCAN+rVV10": [10.6, 11.0, 11.2], "optB88-vdW": [10.8, 11.1, 11.4], "RPBE": [8.6, 9.3, 9.8], "range": [2.2, 1.8, 1.6], "range_without_RPBE": [0.2, 0.2, 0.2]}}, "backward": {"rev-vdW-DF2_zero_point_change_to_the_top_eV": -0.01, "rev-vdW-DF2_prefactor_over_the_top_at_300_°C_per_s": "3.2e+12", "log10_rate_constant_per_s": {"rev-vdW-DF2": [8.8, 9.4, 9.9], "r²SCAN+rVV10": [8.5, 9.2, 9.7], "optB88-vdW": [9.5, 10.0, 10.4], "RPBE": [8.6, 9.3, 9.8], "range": [1.0, 0.8, 0.7], "range_without_RPBE": [1.0, 0.8, 0.7]}}}, "in_rev-vdW-DF2": {"apart": {"Ru(C2H5)(CO)*": "Ru to 4 Ru; C to 3 Ru; O to 1 Ru", "Ru(CO)*": "Ru to 4 Ru; C to 3 Ru", "C2H5*": "C to 3 Ru; H to 1 Ru (×2)"}, "along_the_path": {"before": {"eV_against_the_top_on_the_structures_mesh": -0.2, "parting_Ru1–C2_Å": 2.39, "bonded": "Ru to 4 Ru; C to 1 Ru; C to 2 Ru"}, "top": {"eV_against_the_top_on_the_structures_mesh": 0.0, "parting_Ru1–C2_Å": 2.96, "bonded": "Ru to 4 Ru; C to 1 Ru; C to 3 Ru"}, "after": {"eV_against_the_top_on_the_structures_mesh": -0.15, "parting_Ru1–C2_Å": 3.46, "bonded": "Ru to 4 Ru; C to 2 Ru; H to 1 Ru; C to 3 Ru"}}, "at_the_top": {"bonds_to_the_slab_Å": {"Ru1–Ru(s)": [2.49, 2.5, 2.56, 2.57], "C2–Ru(s)": [2.14], "C9–Ru(s)": [1.99, 2.38, 2.44]}, "own_bonds_Å": {"C2–C5": 1.52, "Ru1–C9": 2.08, "Ru1–O10": 2.21, "C9–O10": 1.24}, "bader_charge_e": -0.6, "bader_charges_e": {"Ru1": 0.24, "C2": -0.21, "C5": 0.0, "C9": 0.44, "O10": -1.06}, "work_function_eV": {"clean": 5.2, "with_it": 4.75}, "d_band_centre_of_the_bonded_atoms_when_clean_eV": -1.38, "largest_move_of_a_slab_atom_Å": 0.14, "wavenumbers_cm-1": "167i 61 90 111 121 143 185 216 265 310 317 337 423 439 503 831 919 978 1109 1141 1323 1338 1379 1461 1463 2547 2705 2768 2912 3014", "structure_Å": "Ru1 0.00 0.00 1.55; C2 -2.16 1.98 2.03; H3 -2.01 1.09 2.69; H4 -3.28 2.08 2.01; C5 -1.52 3.21 2.63; H6 -0.44 3.10 2.79; H7 -1.99 3.50 3.59; H8 -1.68 4.16 2.03; C9 2.08 -0.02 1.53; O10 1.86 -0.01 2.75; Ru(s) 1.19 1.40 -0.24; Ru(s) 1.21 -1.37 -0.24; Ru(s) -1.41 1.47 0.09; Ru(s) -1.42 -1.41 0.06; Ru(s) 3.46 0.02 0.09"}}, "run_times": ["a search for a fragment's poses with the learned potential PET-MAD (66 atoms): 1,123 s on 16 vCPUs (Intel Xeon).", "a search for a step's saddles with the learned potential PET-MAD (66 atoms): 1,461 s on 16 vCPUs (AMD EPYC).", "rev-vdW-DF2 search for a saddle and its ends in our DFT code, with the learned potential PET-MAD choosing the steps, 2 runs (66 atoms): 407 to 1,145 s each on 16 vCPUs (AMD EPYC).", "rev-vdW-DF2 relaxation of a slab in our DFT code (56 atoms): 27 s on 16 vCPUs (AMD EPYC).", "rev-vdW-DF2 single point on a slab in our DFT code, with a search for lower electronic states, 3 runs (56 to 66 atoms): 19 to 425 s each on 16 vCPUs (AMD EPYC, Intel Xeon).", "r²SCAN+rVV10 single point on a slab in our DFT code, with a search for lower electronic states, 2 runs (56 to 66 atoms): 134 to 180 s each on 16 vCPUs (AMD EPYC, Intel Xeon).", "optB88-vdW single point on a slab in our DFT code, with a search for lower electronic states, 2 runs (56 to 66 atoms): 45 to 47 s each on 16 vCPUs (AMD EPYC).", "RPBE single point on a slab in our DFT code, with a search for lower electronic states, 2 runs (56 to 66 atoms): 44 to 65 s each on 16 vCPUs (Intel Xeon).", "searches for saddles and their ends with a learned potential, and not DFT (66 atoms): 25 s on one shared H100.", "rev-vdW-DF2 force constants of an adsorbate by finite differences in our DFT code, 2 runs (66 atoms): 443 to 773 s each on 16 vCPUs (Intel Xeon)."]}